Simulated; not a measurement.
{"formula": "AlH3", "space_group": "R-3c", "property": "lattice thermal conductivity", "of": {"temperature_K": 300}, "method": {"name": "the phonons' Boltzmann equation with three-phonon, four-phonon and isotope scattering, and wave-like tunnelling between branches, on forces from r²SCAN", "program": "The DFT code, phono3py 4.13 and FourPhonon 1.3, with our own scripts for the force constants", "known_error": "In our test of r²SCAN near 300 K on 44 crystals that are bonded in three dimensions, it lay typically 13% above single crystals' measured values and 50% above polycrystals', and one in ten was off by a factor of 2. None of those was a metal or a magnet, or held hydrogen."}, "notes": ["The conductivity is a mean over directions, for the perfect lattice as it is at 0 K, whether or not that survives to this temperature.", "The force constants were fitted to the forces in 108 randomly displaced supercells, with Born charges found by perturbation theory with r²SCAN.", "The strongest bonds set the cubic forces' share, which says little of a loosely held atom.", "The carriers' medians are weighted by the heat that each mode carries, and that of the free path needn't be the product of the other two. These medians follow whichever modes still carry the heat, so more scattering can raise them.", "Branches are counted from the lowest at each wavevector.", "The phonons' mesh has 1,089 wavevectors, and a listed mode's share of the heat is that of all its equivalent wavevectors together. The modes nearest Γ also stand for the longer waves that the mesh misses, so their shares, and those of the lowest frequencies, depend on the mesh.", "The grains' walls are taken to scatter every phonon. The values by axis within one grain have the bulk crystal's tunnelling.", "Hydrogen's zero-point motion is large, and its effect on the force constants is left out. In our test, r²SCAN gave LiH 1.5 times its measured conductivity, and NaH 3 times a pressed pellet's.", "Wavevectors q are in the reciprocal axes of the conventional cell.", "The remaining notes are on the crystal's structure and ground state.", "The gap in r²SCAN is typically 20 to 30% too narrow, by our tests."], "values": {"conductivity_W_per_m_K": 100, "conductivity_by_axis_W_per_m_K": {"a": 87, "b": 87, "c": 140}, "isotopically_pure_conductivity_W_per_m_K": 100, "conductivity_in_100_nm_grains_W_per_m_K": 47, "conductivity_by_axis_within_one_100_nm_grain_W_per_m_K": {"a": 42, "b": 42, "c": 58}, "frequency_below_which_heat_is_carried_in_100_nm_grains_cm-1": {"50%": 196, "90%": 300}, "percent_of_heat_by_the_lowest_three_branches_in_100_nm_grains": 80, "lattice_thermal_diffusivity_mm2_per_s": 54, "isochoric_heat_capacity_MJ_per_m3_K": 1.91, "heat_carriers": {"median_free_path_nm": 96, "median_speed_km_per_s": 5.3, "median_lifetime_ps": 20, "percent_of_heat_capacity_that_carries_half_the_heat": 6.7}, "frequency_below_which_heat_is_carried_cm-1": {"50%": 170, "90%": 272}, "percent_of_heat_by_frequency_cm-1": {"0 to 50": 5, "50 to 100": 18, "100 to 150": 19, "150 to 200": 25, "200 to 250": 21, "250 to 300": 7, "over 300": 5}, "percent_of_heat_by_branch": {"1": 28, "2": 29, "3": 32, "4": 6, "5": 3, "6": 1, "7 to 24": 2}, "modes_that_carry_the_most_heat": [{"branch": 1, "at": "q = (1/11, 0, 0)", "equivalent_wavevectors": 6, "frequency_cm-1": 45, "speed_km_per_s": 6.6, "lifetime_ps": 130, "percent_of_heat": 2.9}, {"branch": 3, "at": "q = (0, 0, 1/3)", "equivalent_wavevectors": 2, "frequency_cm-1": 87, "speed_km_per_s": 8.9, "lifetime_ps": 150, "percent_of_heat": 2.9}, {"branch": 3, "at": "q = (1/11, 0, 0)", "equivalent_wavevectors": 6, "frequency_cm-1": 64, "speed_km_per_s": 8.9, "lifetime_ps": 55, "percent_of_heat": 2.3}, {"branch": 3, "at": "q = (1/11, 0, 1/3)", "equivalent_wavevectors": 6, "frequency_cm-1": 107, "speed_km_per_s": 8.5, "lifetime_ps": 53, "percent_of_heat": 2.1}, {"branch": 2, "at": "q = (1/11, 0, 0)", "equivalent_wavevectors": 6, "frequency_cm-1": 45, "speed_km_per_s": 6.1, "lifetime_ps": 100, "percent_of_heat": 1.9}, {"branch": 2, "at": "q = (0, 1/11, 1/3)", "equivalent_wavevectors": 6, "frequency_cm-1": 67, "speed_km_per_s": 5.9, "lifetime_ps": 82, "percent_of_heat": 1.6}, {"branch": 2, "at": "q = (1/11, 1/11, 1/3)", "equivalent_wavevectors": 12, "frequency_cm-1": 92, "speed_km_per_s": 6.4, "lifetime_ps": 40, "percent_of_heat": 1.4}, {"branch": 3, "at": "q = (0, 1/11, 1/3)", "equivalent_wavevectors": 6, "frequency_cm-1": 119, "speed_km_per_s": 9.2, "lifetime_ps": 29, "percent_of_heat": 1.4}], "heat_capacity_weighted_anharmonic_linewidth_percent_of_frequency": 0.65, "cubic_forces_at_classical_thermal_displacements_percent_of_harmonic": 19, "four_phonon_percent_of_heat_carrying_phonons_scattering": 5, "tunnelling_percent_of_conductivity": 0}, "structure": {"cell": {"a": 4.434, "c": 11.761}, "sites": [["Al", "6b", 0, 0, 0], ["H", "18e", 0.3728, 0, 0.25]], "relaxed_in": "r²SCAN", "starting_structure": "a calculated one from the Materials Project"}, "ground_state": {"method": "r²SCAN", "program": "dft", "energy_above_hull_meV_per_atom": 0, "magnetic_order": "none"}, "notes_on_the_results": {"notes": ["The conductivity would be 6% higher without four-phonon scattering, and 3% lower in the relaxation-time approximation.", "Our own correction for the longest sound waves, which phono3py's mesh samples poorly, gives 9% of the conductivity.", "By the fitted force constants, the lowest optical mode at Γ is 331 cm⁻¹, moving the atoms mostly perpendicular to c, with 93% of its kinetic energy on Al; and the lowest mode of the waves that double the cell, at q = (0, 1/2, 1), is 152 cm⁻¹, with 96% of its kinetic energy on Al.", "A separate calculation of its harmonic spectrum, by frozen waves, found no imaginary mode at its own wavevectors."]}, "run_times": {"this_property": ["Drawing of randomly displaced supercells: 2 s on 4 vCPUs (AMD EPYC).", "r²SCAN single point, 66 runs: from 5 s (24 atoms, 36 k-points) to 11 s (40 atoms, 16 k-points) on 4 vCPUs (AMD EPYC), summing to 8.0 min.", "r²SCAN single point, 46 runs: from 3 s (32 atoms, 36 k-points) to 8 s (40 atoms, 60 k-points) on 16 vCPUs (AMD EPYC), summing to 4.1 min.", "r²SCAN DFPT permittivity and Born charges with their ground state (8 atoms, 5×5×5 k-mesh, further k-points of its own for the field's response): 7 s on 4 vCPUs (AMD EPYC).", "phono3py and FourPhonon, phonon Boltzmann transport with three-phonon scattering and randomly sampled four-phonon processes, after a fit of force constants to given forces (8 atoms, 1,089 three-phonon q-points): 2.4 min on 16 vCPUs (Intel Xeon).", "Together these used 2.3 vCPU-hours."]}}